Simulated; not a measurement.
{"formula": "Tl2CoNp3O12", "space_group": "P-1", "property": "Mössbauer parameters", "of": {"nucleus": "237Np"}, "method": {"name": "r²SCAN", "program": "dft", "known_error": "In our tests its isomer shifts missed 6 measured ones by 6 mm/s on average, of a range of 92."}, "notes": ["The parameters are for atoms at rest. They are calculated with harder PAW data than usual. Velocities are for the γ ray of 59.54 keV. They are calculated without the U, on the structure and in the magnetic order that r²SCAN+U gave. The coupling is eQVzz, for the ground level's tabulated quadrupole moment Q of +3886 mb (Stone, IAEA, INDC(NDS)-0833, 2021). A site's number counts its element's sites in the structure's order.", "The isomer shift is against NpAl₂, from the density at the nucleus by a straight line that is fitted to the measured shifts of 6 sites. So few sites, of which only one is in a metal, make the known error itself unsure. The one of Np(VI) was missed by 16 mm/s when it was left out of the fit. We haven't compared this nucleus's calculated couplings with measured ones.", "Spin–orbit coupling is left out, which can move the gradients at and beside Tl and Np. In our tests it moved some heavy elements' by next to nothing, and Bi's in Bi₂Se₃ by over half.", "The gradients are those of the magnetic state, whose order, uneven filling of the orbitals or slight distortion can give a site a gradient or an asymmetry that the structure's symmetry forbids.", "The remaining notes are on the crystal's structure and ground state.", "The ground state's moments on neptunium are the spins alone, without the orbital moments that spin–orbit coupling brings. The real moments on neptunium, and their order, may be quite different, or they may vanish.", "In our tests on oxides, the gap in r²SCAN with a U missed measured ones by 0.5 eV on average, and was about as often too wide as too narrow.", "With spin–orbit coupling a gap in r²SCAN+U is usually too narrow, so it needn't be nearer the real one than the gap without.", "r²SCAN+U can choose the wrong magnetic order, or give one to a crystal that really has none.", "With a U, an order of the d orbitals can distort a crystal far more than it really does."], "caution": "The crystal's structure or ground state is in some doubt; see the notes after the results.", "values": {"sites": {"Np1": {"isomer_shift_mm_per_s": -77, "quadrupole_coupling_mm_per_s": null}, "Np2": {"isomer_shift_mm_per_s": -56, "quadrupole_coupling_mm_per_s": null}, "Np3": {"isomer_shift_mm_per_s": -60, "quadrupole_coupling_mm_per_s": null}}, "mean_isomer_shift_mm_per_s": -64}, "structure": {"cell": {"a": 7.399, "b": 7.47, "c": 7.48, "alpha": 64.07, "beta": 64.21, "gamma": 63.72}, "sites": [["Tl", "2i", 0.4906, 0.678, 0.7118], ["Co", "1a", 0, 0, 0], ["Np", "1b", 0, 0, 0.5], ["Np", "1c", 0, 0.5, 0], ["Np", "1d", 0.5, 0, 0], ["O", "2i", 0.0551, 0.6887, 0.0559], ["O", "2i", 0.0662, 0.0547, 0.6805], ["O", "2i", 0.0779, 0.7062, 0.6568], ["O", "2i", 0.2842, 0.9349, 0.9496], ["O", "2i", 0.3182, 0.3322, 0.9437], ["O", "2i", 0.3447, 0.9505, 0.2953]], "relaxed_in": "r²SCAN+U (U = 2.3 eV on Co and 1 eV on Np)", "starting_structure": "a calculated one from the Alexandria database"}, "ground_state": {"method": "r²SCAN+U", "program": "dft", "energy_above_hull_meV_per_atom": 108, "magnetic_order": "ferromagnetic", "kind_of_order_is_decided_in_this_method": false}, "notes_on_the_results": {"notes": ["At Np1 the calculation gives a quadrupole coupling eQVzz of ±107.27 mm/s, from Vzz = ±54.8 and η = 1.00, with Vzz in 10²¹ V/m².", "At Np2 the calculation gives a quadrupole coupling eQVzz of +95.69 mm/s, from Vzz = +48.9 towards a neighbouring O and η = 0.60, with Vzz in 10²¹ V/m².", "At Np3 the calculation gives a quadrupole coupling eQVzz of +59.83 mm/s, from Vzz = +30.6 towards a neighbouring O and η = 0.29, with Vzz in 10²¹ V/m².", "No quadrupole coupling is given as a value, since the f shell may be partly filled, and this calculation can't be relied on for which of its orbitals are filled.", "No hyperfine field is given, since at Np it usually comes mostly from the 5f electrons' orbital moment, which needs spin–orbit coupling.", "The remaining notes are on the crystal's structure and ground state.", "The crystal's relaxation moved far from the starting structure.", "The crystal's relaxation began in space group R-3m with 18 atoms in the primitive cell, and didn't keep that symmetry.", "The electrons with a U may settle in several states, and this is the lowest that a search found in this cell."]}, "run_times": {"this_property": ["r²SCAN single point, 2 runs (18 atoms, spin-polarised): 20 s (3×3×3 k-mesh) and 84 s (5×5×5 k-mesh) on 16 vCPUs.", "r²SCAN single point with electric field gradients (18 atoms, 5×5×5 k-mesh, spin-polarised, 800 eV cutoff): 2.1 min on 16 vCPUs (Intel Xeon).", "Together these used 61 vCPU-minutes."]}}